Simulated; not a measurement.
{"formula": "NaInCr2O8·2H2O", "space_group": "C2/m", "property": "orbital make-up of the electronic states", "method": {"name": "r²SCAN, with Löwdin's projections of the states", "program": "our DFT code", "known_error": "In our tests on 61 crystals, our DFT code and VASP agreed within 0.05 eV on a centre and 1 point on a share nine times in ten, but another choice of orbitals often changes a share by 10 to 60% of itself, and typically moves a centre by 0.1 eV, or by 0.3 for an early metal's d and 0.7 for a metal's p."}, "notes": ["Our DFT code projects the states on free atoms' orbitals, made orthogonal by Löwdin's method, and our own script averages over energy, so counts and shares are approximate.", "A shell's centre is the mean energy of the middle 80% of its filled states, over all its element's atoms, and its marks are the means around their 10% and 90% points. Its count includes its share of the bonds, so a formally empty shell has one too.", "What a shell has below the lowest energy that is counted, as in the 2s bands of N, O and F, is left out, so its count can be short.", "Energies are from the valence-band top, and states are counted down to −12 eV, or −17 for In 5s. A shell may have gaps between its marks, so its centre is a mean and needn't be a level. Weight in a distant band can pull a mark far out, and the centre too.", "The shares of the highest filled and the lowest empty state are means over any states that are degenerate with them. Those within 0.3 eV can differ, since a flatter band nearby can outweigh that state.", "The rest of the states lies in shells that aren't named, such as most elements' outer s, or in no orbital, as between the atoms. Most metals' empty p shells aren't projected on, so their neighbours' counts and shares take in part of that weight.", "These states are calculated without spin–orbit coupling, which would split In 5p.", "The remaining notes are on the crystal's structure and ground state.", "In a chromate or an alkali metal's vanadate, the gap in r²SCAN can be too wide, as four were by 15 to 23% in our tests."], "values": {"filled_shells": {"In 5s": {"electrons_per_atom": 0.5, "centre_eV": -5.84, "lower_mark_eV": -5.9, "upper_mark_eV": -3.7}, "In 5p": {"electrons_per_atom": 0.7, "centre_eV": -3.93, "lower_mark_eV": -5.0, "upper_mark_eV": -1.6}, "Cr 3d": {"electrons_per_atom": 3.9, "centre_eV": -3.51, "lower_mark_eV": -4.2, "upper_mark_eV": -2.7}, "O 2p": {"electrons_per_atom": 4.8, "centre_eV": -2.19, "lower_mark_eV": -5.4, "upper_mark_eV": -0.4}, "H 1s": {"electrons_per_atom": 0.3, "centre_eV": -7.14, "lower_mark_eV": -7.7, "upper_mark_eV": -4.2}}, "shares_within_0.3_eV_of_the_valence_band_top_percent": {"O 2p": 98, "the rest": 1}, "shares_within_0.3_eV_of_the_conduction_band_bottom_percent": {"Cr 3d": 53, "O 2p": 37, "In 5s": 2, "In 5p": 1, "H 1s": 1, "the rest": 6}, "shares_of_the_highest_filled_state_percent": {"O 2p": 98, "the rest": 1}, "shares_of_the_lowest_empty_state_percent": {"Cr 3d": 54, "O 2p": 31, "In 5p": 5, "H 1s": 2, "the rest": 8}}, "structure": {"cell": {"a": 10.773, "b": 5.608, "c": 7.323, "beta": 112.5}, "sites": [["Na", "2a", 0, 0, 0], ["In", "2c", 0, 0, 0.5], ["Cr", "4i", 0.386, 0, 0.1765], ["O", "4i", 0.2104, 0, 0.5601], ["O", "4i", 0.251, 0, 0.2222], ["O", "4i", 0.3483, 0, 0.943], ["O", "8j", 0.0232, 0.2547, 0.7278], ["H", "4i", 0.2456, 0, 0.4548], ["H", "4i", 0.2796, 0, 0.6944]], "relaxed_in": "r²SCAN", "starting_structure": "a measured one from the Crystallography Open Database"}, "ground_state": {"method": "r²SCAN", "program": "our DFT code", "energy_above_hull_meV_per_atom": 0, "magnetic_order": "none"}, "run_times": {"this_property": ["Our DFT code, r²SCAN single point with density of states (18 atoms, 100 k-points, 1,152-point k-mesh for the density of states): 21 s on 16 vCPUs (AMD EPYC)."]}}